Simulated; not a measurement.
{"formula": "La5Tl3", "space_group": "I4/mcm", "property": "plasma frequency and Fermi velocity", "method": {"name": "r²SCAN", "program": "The DFT code and BoltzTraP2 26.3.1", "known_error": "In our tests on 28 metals, its plasma frequencies missed the measured ones by 13% in the median and were mostly too high, most of all in the magnets Fe and FeSn, at 1.7 and 2.6 times the measured."}, "notes": ["BoltzTraP2 interpolated the bands from 282 irreducible k-points. The sums over the Fermi surface are at 300 K, without spin–orbit coupling. The plasma frequency is Drude's, unscreened. All electrons are taken to have one mean free path λ, which isn't calculated. Correlations that make electrons heavier are left out.", "These are the figures of the magnetic order that is given, and can change much with that order.", "The remaining notes are on the crystal's structure and ground state.", "r²SCAN can give a metal moments that are too large, or that the real one lacks, and can choose the wrong order."], "caution": "The crystal's structure or ground state is in some doubt; see the notes after the results.", "values": {"plasma_frequency_eV": 1.82, "rms_fermi_velocity_1e5_m_per_s": 2.43, "resistivity_times_mean_free_path_1e-16_ohm_m2": 41.3, "lowest_plasma_frequency_eV": 1.43, "highest_plasma_frequency_eV": 2.43, "resistivity_times_mean_free_path_along_best_axis_1e-16_ohm_m2": 27.9, "resistivity_times_mean_free_path_along_worst_axis_1e-16_ohm_m2": 54.4, "spin_polarisation_of_current_percent": 13}, "structure": {"cell": {"a": 12.862, "c": 6.438}, "sites": [["La", "4b", 0, 0.5, 0.25], ["La", "16k", 0.0879, 0.2179, 0], ["Tl", "4a", 0, 0, 0.25], ["Tl", "8h", 0.1596, 0.6596, 0]], "relaxed_in": "r²SCAN", "starting_structure": "a calculated one from the Materials Project"}, "ground_state": {"method": "r²SCAN", "program": "dft", "energy_above_hull_meV_per_atom": 0, "magnetic_order": "ferromagnetic"}, "notes_on_the_results": {"notes": ["The plasma frequency is 1.43 eV in the ab plane and 2.43 along c, with a root mean square of 1.82.", "The resistivity times λ is 54.4 × 10⁻¹⁶ Ω m² in the ab plane and 27.9 along c, with a harmonic mean of 41.3.", "The mean plasma frequency is 1.37 eV for the majority spin and 1.20 eV for the minority spin, which add in squares. In these sums the two spins have 0.48 and 0.23 states per eV and atom, with root-mean-square velocities of 2.23 and 2.80 × 10⁵ m/s. With one relaxation time, the current's spin polarisation is 13%, in favour of the majority spin.", "The remaining notes are on the crystal's structure and ground state.", "Spin–orbit coupling takes the ground state's density of states at the Fermi level from 0.72 to 0.94 per eV per atom. So large a change may come from a sharp peak, and is then unreliable.", "Spin–orbit coupling takes the ground state's largest spin moment from 0.24 to 0.12 μB."]}, "run_times": {"this_property": ["r²SCAN single point with band energies, 7 runs (16 atoms, 160 k-points, spin-polarised): from 70 s (bands at 48 k-points) to 3.0 min (bands at 282 k-points) on 16 vCPUs (AMD EPYC), summing to 16 min.", "BoltzTraP2, band interpolation and Boltzmann transport, 4 runs (16 atoms, 25 bands): from 4 s (26 irreducible k-points) to 5 s (282 irreducible k-points) on 4 vCPUs (AMD EPYC), summing to 19 s.", "Together these used 4.2 vCPU-hours."]}}